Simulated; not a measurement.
{"property": "adsorption energy", "adsorbate": "SnCl4", "adsorbate_name": "tin tetrachloride", "adsorbate_formula": "Cl4Sn", "surface": "bare NiAl(110)", "series": ["Adsorption of the compounds MCl4 on bare NiAl(110), changing the central atom M", "Adsorption of SnCl4 on bare silicides and aluminides, changing the compound"], "definition": "The energy of the slab with one adsorbate, less those of the relaxed clean slab and the free adsorbate, so that a negative one means binding. It has no zero-point, thermal or spin–orbit term.", "method": "Plane-wave PAW DFT, with a dipole correction and Gaussian smearing of 0.2 eV, extrapolated to none. r²SCAN+rVV10 relaxed the slabs at a cutoff of 570 eV with a shifted 2×2 mesh, and their energies are single points with a Γ-centred 3×3 mesh. rev-vdW-DF2 and vdW-DF2 each relaxed the lowest structure and its references again, with no search of its own (so a looser form may be lower in it) and with the slab scaled to its own lattice, at 510 eV (570 for vdW-DF2). The free adsorbate is in a box, at Γ with 0.01 eV of smearing. The DFT code's cutoffs are the middle of a smooth edge, and its single points have its search for lower electronic states. The slab's runs have no spin.", "slab": "The slab was cut from the bulk crystal, with 4 atomic layers. The lowest 2 are held at the bulk's places. Its cell has 32 Ni and 32 Al, and one adsorbate on one side, which is 1.08 per nm².", "search": "The learned potential PET-MAD with D3 and another learned potential proposed poses from 208 starts and 48 further moves. DFT took a few steps in 13 trials, and went on to relax 4. The search was for the whole molecule, and didn't look for its reactions, whose products may lie much lower. Starts were put in contact, so a barrier may lie between the gas and a structure here.", "known_errors": "Against 16 measured energies of NH₃ and small organic molecules on Cu, Ag, Au and Pt, r²SCAN+rVV10 failed our check. It missed them by 0.22 eV on average (31% of their mean), always binding too strongly, and changes between like cases by 0.22 eV (42%). The other methods' errors in the energies were 11% in rev-vdW-DF2, 34% in vdW-DF2 and 55% in RPBE (4 cases). None of those adsorbates had Cl or Sn. Against the RPA on its own structures, on Cu, Ru, Mo and TiN, r²SCAN+rVV10 bound molecules more strongly by 0.42 eV on average (44%, in 38 cases), and atoms and radicals by 0.45 eV (12%, in 17). rev-vdW-DF2 did so by 21% and 13%. In 70 random cases, two searches that were at least as thorough as this one differed by over 0.05 eV in five (by up to 1.2 eV, or about 50%), and in a sixth only one of them found a minimum with the molecule whole. So a lower structure is missed in a few per cent or more. In 25 cases, 1.3 to 2 times the area moved the energy by 0.02 eV on average (1%), and 0.19 at most. On ten metallic faces two more held layers moved CO's and O's energies by 0.06 eV on average (2%), and by 0.13 at most.", "doubts": ["Some of these results are doubtful; see the notes after them."], "adsorption_energy_eV": {"r²SCAN+rVV10": -3.16, "rev-vdW-DF2": -3.4, "vdW-DF2": null}, "why_null": {"vdW-DF2": "It didn't keep this form in that functional. It is split into Sn (bonded to the surface's Ni) and 4 × Cl (bonded to the surface's Al). Within the adsorbate 4 Sn–Cl bonds opened."}, "agreement": "The 2 functionals agree on the sign. They span 0.24 eV, or 8% of r²SCAN+rVV10's value.", "lower_product_from_another_start": {"about": "So in r²SCAN+rVV10 the whole adsorbate is at best metastable. The barrier to this wasn't calculated and may be high, and other products may lie lower.", "binding": "It is split into Cl3Sn (bonded to the surface's Al and Ni) and Cl (bonded to the surface's Al and Ni). Within the adsorbate 1 Sn–Cl bond opened.", "energy_from_the_same_zero_eV": {"r²SCAN+rVV10": -3.23, "rev-vdW-DF2": -3.46, "vdW-DF2": null}, "why_null": {"vdW-DF2": "It didn't keep this form in that functional. It is split into ClSn (bonded to the surface's Al and Ni) and 3 × Cl (bonded to the surface's Al). Within the adsorbate 3 Sn–Cl bonds opened."}}, "in_r²SCAN+rVV10": {"geometry": {"about": "A bond here is a distance within 0.4 Å of the sum of two covalent radii, or 0.3 Å with H.", "binding": "Its Sn is bonded to 1 Ni of the surface; 4 of its Cl are each bonded to 1 Al of the surface.", "bonds_to_the_surface": {"adsorbate Sn (which had bonds to 4 Cl) to surface Ni": {"ang": [2.61], "bond_index_ICOBI": [0.37]}, "adsorbate Cl (which had bonds to 1 Sn) to surface Al": {"ang": [2.26, 2.26, 2.27, 2.27], "bond_index_ICOBI": [0.59, 0.59, 0.59, 0.58]}}, "height_of_its_lowest_Cl_over_the_outermost_Al_and_Ni_ang": 2.43, "its_most_changed_bonds_free_and_adsorbed_ang": {"Sn–Cl": [[2.295, 2.908], [2.295, 2.894], [2.295, 2.889], [2.295, 2.882]]}, "largest_move_in_the_slab_but_for_H_ang": {"Al": 0.14}, "shortest_distance_to_its_periodic_images_ang": 4.18}, "parts_of_the_energy_eV": {"straining_the_slab": 0.35, "straining_the_adsorbate": 5.74, "between_its_periodic_images_without_the_slab": -0.05, "joining_the_two_in_those_shapes": -9.2}, "rVV10's_term_within_the_whole_eV": -0.62, "bader_charges_e": {"net_on_the_adsorbate's_atoms": -2.16, "at_its_closest_bonds_before_and_after": {"adsorbate Sn (which had bonds to 4 Cl)": [2.08, 0.98], "surface Ni": [-1.81, -2.1], "adsorbate Cl (which had bonds to 1 Sn)": [-0.52, -0.78], "surface Al": [1.51, 1.87]}}, "dipole_of_the_free_adsorbate_debye": 0.0, "work_function_clean_and_covered_eV": [4.87, 5.25], "d_band_centre_of_the_clean_site_from_the_fermi_level_eV": {"Ni": -1.65}, "vibrations": {"about": "Harmonic and unscaled. The slab is fixed but for atoms bonded to the adsorbate (unless 6.5 or more times as heavy as their partner), so some modes are partly the slab's. The zero-point change is with all of it fixed. The adsorbed list has only modes with over 12% of their kinetic energy on the adsorbate, so it may lack the Ni–Sn and Al–Cl stretching against the surface, in which mostly the slab's lighter atom moves. Modes against the surface are rough, and those under 100 cm⁻¹ aren't listed.", "free_per_cm": [398, 396, 396, 359, 123, 122, 122], "adsorbed_per_cm": [377, 364, 359, 358, 181, 177, 147, 145, 132, 119, 113, 110], "change_of_zero_point_energy_on_adsorption_eV": -0.02}, "other_relaxed_structures": [{"binding": "Its Sn is bonded to 1 Ni of the surface; 3 of its Cl are each bonded to 1 Al of the surface.", "closest_bonds": ["adsorbate Sn (which had bonds to 4 Cl) to surface Ni, 2.44 Å", "adsorbate Cl (which had bonds to 1 Sn) to surface Al, 2.29 Å"], "energy_from_the_same_zero_eV": -2.61}], "structure": {"about": "In Å, from the slab's nearest atom, with z along the outward normal.", "cell_ang": [[11.43, 0.0, 0.0], [-5.715, 8.082, 0.0], [0.0, 0.0, 27.0]], "adsorbate": ["Sn 1.44 2.01 2.30", "Cl -0.44 -0.18 2.21", "Cl -0.48 4.19 2.19", "Cl 3.36 -0.15 2.20", "Cl 3.32 4.20 2.22"], "nearest_atoms_of_the_slab": ["Al 0.00 0.00 0.00", "Al 0.01 4.03 -0.01", "Al 2.89 4.03 0.00", "Al 2.88 0.00 -0.01", "Ni 1.44 2.01 -0.31", "Ni -1.41 6.06 -0.40", "Ni -1.41 -2.03 -0.40", "Al -2.90 4.04 -0.18", "Al 5.79 -0.01 -0.18", "Al -2.89 -0.01 -0.18", "Al 5.78 4.04 -0.18", "Ni 4.37 2.02 -0.40", "Ni -1.49 2.01 -0.40", "Ni 1.44 -2.02 -0.40", "Ni 1.45 6.05 -0.40"]}}, "as_the_other_functionals_relaxed_it": {"rev-vdW-DF2": {"lattice_longer_by_percent": 0.8, "bond_from_its_Sn_to_Ni_ang": 2.64}}, "orbital_levels_from_the_vacuum_eV": {"about": "An empty level within 1.2 eV of the vacuum is left out.", "r²SCAN+rVV10": {"free_adsorbate": {"highest_filled": -8.68, "lowest_empty": -3.93}}}, "notes_on_the_results": {"doubts": ["It counts as whole, but has 4 Sn–Cl bonds stretched by over 18%, and so has gone part of the way to a reaction."]}, "runs_below": "They are those on the slab with its adsorbate, and any that ran out of memory. The references' had like inputs, and are left out with their warnings. The first steps were stopped after six on purpose, which the DFT code can call a failure.", "run_times": ["relaxations with a learned potential, and not DFT (69 atoms): 23 s on one shared H100.", "search for poses with the learned potential PET-MAD-S 1.6.0 and D3 (69 atoms): 755 s on 16 vCPUs (Intel Xeon).", "r²SCAN+rVV10 first steps from several poses in the DFT code, 4 runs (69 atoms): 200 to 586 s each on 8 vCPUs (AMD EPYC, Intel Xeon).", "r²SCAN+rVV10 relaxation (69 atoms): 92 s on 8 vCPUs (Intel Xeon).", "r²SCAN+rVV10 forces at displaced structures, for vibrations, in the DFT code (69 atoms): 6,591 s on 8 vCPUs (Intel Xeon).", "r²SCAN+rVV10 single point, 3 runs (69 atoms): 240 to 592 s each on 8 vCPUs (AMD EPYC, Intel Xeon).", "rev-vdW-DF2 relaxation, 2 runs (69 atoms): 130 to 141 s each on 8 vCPUs (AMD EPYC, Intel Xeon).", "rev-vdW-DF2 single point, 2 runs (69 atoms): 74 to 192 s each on 8 vCPUs (Intel Xeon).", "vdW-DF2 relaxation, 2 runs (69 atoms): 205 to 243 s each on 8 vCPUs (AMD EPYC, Intel Xeon).", "vdW-DF2 single point, 2 runs (69 atoms): 55 to 66 s each on 8 vCPUs (AMD EPYC)."]}